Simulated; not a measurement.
{"series": "Loss of X from PX as a radical, in the gas", "what_changes": "the ligand X", "about": "These values are gathered from the members' own records, and the series may have further members that aren't given here. A pair of members is compared in the methods that have both. The methods disagree on it if two put it in opposite orders, each by more than any stated margin, and it's otherwise too close to tell if one is within that margin. Signs are counted likewise. A percentage is null where the mean size is within the margin. Agreement between methods doesn't show that they're right.", "quantities": [{"quantity": "the reaction's enthalpy at 298 K, in kJ/mol", "methods_and_checks": ["Single points, in Gaussian bases, on PBE0-D3(BJ) structures, with shared vibrational and spin–orbit terms. CCSD(T) is in a triple-zeta basis, with MP2's correction to quadruple zeta. A member may never have been made. The check that follows covers only the members that are marked as within it. On 36 measured main-group bond enthalpies (nearly all to H, halogens or alkyls, and none of them to Ga or In), ωB97M-V is off by a mean of 10 kJ/mol (3.1%), and passes the marks that were set beforehand."], "members": [{"member": "PH (X = H)", "note": "It's within the check.", "ωB97M-V": 305.5, "PBE0-D3(BJ)": 300.8, "r²SCAN-D4": 305.8, "ωB97M(2)": 293.3, "CCSD(T)": 292.0}, {"member": "PMe (X = Me)", "note": "It's within the check.", "ωB97M-V": 276.5, "PBE0-D3(BJ)": 278.8, "r²SCAN-D4": 265.8, "ωB97M(2)": 264.6, "CCSD(T)": 254.8}, {"member": "PEt (X = Et)", "note": "It's within the check.", "ωB97M-V": 261.8, "PBE0-D3(BJ)": 262.7, "r²SCAN-D4": 249.4, "ωB97M(2)": 252.9, "CCSD(T)": 244.9}, {"member": "PCl (X = Cl)", "note": "It's within the check. ωB97M-V's reaction energy is 29 kJ/mol above CCSD(T)'s 311 (both electronic), so the main value is unsure.", "ωB97M-V": 335.5, "PBE0-D3(BJ)": 339.4, "r²SCAN-D4": 342.2, "ωB97M(2)": 317.0, "CCSD(T)": 307.0}, {"member": "PBr (X = Br)", "note": "It's within the check.", "ωB97M-V": 267.4, "PBE0-D3(BJ)": 282.7, "r²SCAN-D4": 286.3, "ωB97M(2)": 260.4, "CCSD(T)": 252.8}, {"member": "PI (X = I)", "note": "It's within the check.", "ωB97M-V": 205.2, "PBE0-D3(BJ)": 225.8, "r²SCAN-D4": 226.3, "ωB97M(2)": 201.8, "CCSD(T)": 196.2}, {"member": "P(NMe2) (X = NMe2, dimethylamido)", "ωB97M-V": 295.2, "PBE0-D3(BJ)": 277.4, "r²SCAN-D4": 264.2, "ωB97M(2)": 282.9, "CCSD(T)": 273.3}, {"member": "P(OH) (X = OH, hydroxo)", "ωB97M-V": 373.8, "PBE0-D3(BJ)": 368.3, "r²SCAN-D4": 368.8, "ωB97M(2)": 361.4, "CCSD(T)": 351.0}], "agreement": {"margin": 4.0, "all methods": {"on_each_member's_sign": {"agree": 8, "disagree": 0}, "on_each_pair's_order": {"agree": 25, "disagree": 2, "too_close_to_tell": 1}}, "PBE0-D3(BJ) against ωB97M-V": {"on_each_member's_sign": {"agree": 8, "disagree": 0}, "on_each_pair's_order": {"agree": 25, "disagree": 1, "too_close_to_tell": 2}, "mean_difference": 1.88, "mean_absolute_difference_as_percent_of_the_mean_size": 3.1, "mean_absolute_difference_in_changes_between_members_as_percent_of_their_mean_size": 23.8}, "r²SCAN-D4 against ωB97M-V": {"on_each_member's_sign": {"agree": 8, "disagree": 0}, "on_each_pair's_order": {"agree": 25, "disagree": 2, "too_close_to_tell": 1}, "mean_difference": -1.51, "mean_absolute_difference_as_percent_of_the_mean_size": 4.6, "mean_absolute_difference_in_changes_between_members_as_percent_of_their_mean_size": 34.4}, "ωB97M(2) against ωB97M-V": {"on_each_member's_sign": {"agree": 8, "disagree": 0}, "on_each_pair's_order": {"agree": 28, "disagree": 0}, "mean_difference": -10.8, "mean_absolute_difference_as_percent_of_the_mean_size": 3.7, "mean_absolute_difference_in_changes_between_members_as_percent_of_their_mean_size": 8.5}, "CCSD(T) against ωB97M-V": {"on_each_member's_sign": {"agree": 8, "disagree": 0}, "on_each_pair's_order": {"agree": 27, "disagree": 0, "too_close_to_tell": 1}, "mean_difference": -18.6, "mean_absolute_difference_as_percent_of_the_mean_size": 6.4, "mean_absolute_difference_in_changes_between_members_as_percent_of_their_mean_size": 12.5}}}, {"quantity": "the length of the bond that breaks, in Å", "methods_and_checks": ["Relaxed in PBE0-D3(BJ), in the DFT code. On 33 measured gas-phase bond lengths, PBE0-D3(BJ) is off by a mean of 0.009 Å (0.5%), and passes the marks that were set beforehand."], "members": [{"member": "PH (X = H)", "PBE0-D3(BJ)": 1.427}, {"member": "PMe (X = Me)", "PBE0-D3(BJ)": 1.833}, {"member": "PEt (X = Et)", "PBE0-D3(BJ)": 1.84}, {"member": "PCl (X = Cl)", "PBE0-D3(BJ)": 2.015}, {"member": "PBr (X = Br)", "PBE0-D3(BJ)": 2.171}, {"member": "PI (X = I)", "PBE0-D3(BJ)": 2.37}, {"member": "P(NMe2) (X = NMe2, dimethylamido)", "PBE0-D3(BJ)": 1.648}, {"member": "P(OH) (X = OH, hydroxo)", "PBE0-D3(BJ)": 1.636}]}]}